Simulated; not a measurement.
{"formula": "Rb2TiAt6", "space_group": "Fm-3m", "property": "refractive index and optical absorption", "method": {"name": "r²SCAN with spin–orbit coupling, by independent particles, with the shift that would give HSE06's gap without the coupling, and without excitons, local fields or phonons", "program": "dft", "known_error": "In our tests it missed 15 measured gaps of compounds of Tl, Pb or Bi by 0.4 eV on average, mostly too low, and eight refractive indices were 4% too high."}, "notes": ["Each transition is smeared by 0.1 eV, which limits how well an onset is placed.", "The onsets share the error of HSE06's gap. We have no test on such crystals, and in our tests on other compounds of early transition metals HSE06 was usually wider than the measured gap, mostly an edge of absorption, by 0.4 to 1.0 eV.", "The remaining notes are on the crystal's structure and ground state.", "Nearly all the compounds of At from which the hull is built are copies of like elements' compounds, so a missing competing phase is likelier than usual.", "Spin–orbit coupling, left out unless a result names it, is strong in At. In our r²SCAN tests it raised four astatides' formation energies by 0.2 eV per At atom, lowered KAtF₄'s by as much, and narrowed the astatides' gaps by up to 0.9 eV.", "The ground state's two gaps alone don't show whether spin–orbit coupling has inverted the bands.", "With spin–orbit coupling a gap in r²SCAN+rVV10 is usually too narrow, unless the bands are inverted, so it needn't be nearer the real one than the gap without."], "caution": "Some of these results are doubtful; see the notes after them.", "structure": {"cell": {"a": 11.584}, "sites": [["Rb", "8c", 0.25, 0.25, 0.25], ["Ti", "4a", 0, 0, 0], ["At", "24e", 0.2464, 0, 0]], "relaxed_in": "r²SCAN+rVV10", "starting_structure": "a guess, made by putting other elements into another crystal's structure, with its cell estimated from like compounds, by learned potentials and a fit to DFT's volumes"}, "values": {"refractive_index_at_long_wavelengths": 2.79, "electronic_permittivity": 7.79, "refractive_index_at_589_nm": 2.16, "abbe_number": null, "onset_of_direct_absorption_at_1_per_μm_eV": 1.17, "onset_above_band_gap_eV": 0.06, "onset_of_direct_absorption_at_10_per_μm_eV": 1.32, "direct_absorption_at_589_nm_per_μm": 14, "efficiency_of_an_ideal_solar_cell_0.5_μm_thick_by_direct_absorption_percent": 31.2}, "ground_state": {"method": "r²SCAN+rVV10", "program": "dft", "energy_above_hull_meV_per_atom": 0, "magnetic_order": "none"}, "notes_on_the_results": {"notes": ["Every transition is moved up by 0.70 eV, which without the coupling would make the least direct gap 1.43 eV, as in HSE06. The coupling narrows r²SCAN's least direct gap by 0.26 eV, to 0.47 eV, which the shift makes 1.17 eV. It narrows r²SCAN's band gap by 0.29 eV, and the same change turns the 1.40 eV in HSE06 into 1.11 eV.", "The absorption at 589 nm is rough: near that height above the edge, a sum on this k-mesh without the coupling is up to 20% off the converged absorption. The absorption that is given below without the coupling is the converged one.", "Up to 8 eV, the mean ε₂, smoothed by 0.1 eV, has 5 peaks, of which the lowest in energy and the most prominent are 10 at 1.6 eV, 4.4 at 2.3 eV, 5.0 at 3.2 eV and 5.6 at 6.8 eV.", "Light of 589 nm lies above the direct gap, so the index there is the real part of a complex one, which we haven't tested and which can change fast with the wavelength. The index rises by 0.2270 from 656 to 486 nm, for an Abbe number of 5.2, which doesn't count, since the crystal absorbs at or near those wavelengths.", "Sunlight (AM1.5G) offers 44.0 mA/cm² above the band gap of 1.11 eV, of which a film 500 nm thick on a mirror, with no reflection at its front, absorbs 41.4 by direct transitions. With only the radiative loss of a perfect absorber with that gap, a film's efficiency would be 31.2%. That is as uncertain as the absorption near the edge.", "Without the coupling, by the same functional and shift, absorption would reach 1 per μm at 1.50 eV, which is 0.10 eV above its band gap of 1.40 eV; at 589 nm the absorption would be 54 per μm and the index 2.22; a film's efficiency would be 29.7%.", "The shift exceeds the unshifted direct gap with the coupling, so the strength of the absorption near the edge is uncertain.", "HSE06's own gap with the coupling is 0.96 eV, where this spectrum takes 1.11.", "The remaining notes are on the crystal's structure and ground state.", "At its size, the gap in r²SCAN+rVV10 is typically 20 to 40% too narrow, by our tests, and can be under half the real one."]}, "run_times": {"this_property": ["r²SCAN single point, 2 runs (9 atoms): 16 s (5×5×5 k-mesh) and 20 s (3×3×3 k-mesh) on 4 vCPUs (Intel Xeon).", "r²SCAN single point with band energies, 2 runs (9 atoms, 4×4×4 k-mesh): 34 s (bands at 11 k-points) and 37 s (bands at 33 k-points) on 4 vCPUs (Intel Xeon).", "HSE06 single point (9 atoms, 4×4×4 k-mesh): 77 s on 16 vCPUs (Intel Xeon).", "r²SCAN+SOC single point with band energies (9 atoms, 4×4×4 k-mesh, with a search for the band edges over many further k-points): 3.2 min on 16 vCPUs (Intel Xeon).", "r²SCAN+SOC ground state and band symmetries (9 atoms, 4×4×4 k-mesh): 2.9 min on 16 vCPUs (Intel Xeon).", "r²SCAN+SOC single point with independent-particle optics (9 atoms, 5×5×5 k-mesh, 20×20×20 k-mesh for the optics, 140 empty bands): 50 min on 32 vCPUs (Intel Xeon).", "r²SCAN single point with independent-particle optics (9 atoms, 5×5×5 k-mesh, 20×20×20 k-mesh for the optics, 70 empty bands): 5.8 min on 16 vCPUs (Intel Xeon).", "r²SCAN single point with independent-particle optics (9 atoms, 5×5×5 k-mesh, 70 empty bands, k·p interpolation between the k-points): 8.6 min on 4 vCPUs (Intel Xeon).", "Together these used 31 vCPU-hours."]}}